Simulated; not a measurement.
{"formula": "MgRhPd6", "space_group": "P4/mmm", "property": "electric field gradients and quadrupole couplings", "method": {"name": "r²SCAN", "program": "our DFT code", "known_error": "In our tests on 74 crystals, none a known magnet or with a U, 83 quadrupole couplings lay typically 10% from the measured ones, but small ones can be far off, and in four salts with nearly degenerate d orbitals Fe's Mössbauer splittings were mostly 1.6 to 3 times too large."}, "notes": ["The gradients are for atoms at rest. Vzz is the tensor's principal value of largest size. A coupling is the size of eQVzz/h, for the isotope's tabulated quadrupole moment Q (Stone, IAEA, INDC(NDS)-0833, 2021). A site's number counts its element's sites in the structure's order.", "The gradients are those of the magnetic state, whose order, uneven filling of the orbitals or slight distortion can give a site a gradient or an asymmetry that the structure's symmetry forbids. Where it makes a site's atoms differ, the largest is given. An NQR line leaves out the hyperfine field of that order, which would split it.", "The remaining notes are on the crystal's structure and ground state.", "r²SCAN can give a metal moments that are too large, or that the real one lacks, and can choose the wrong order."], "caution": "Some of these results are doubtful; see the notes after them.", "structure": {"cell": {"a": 3.899, "c": 7.866}, "sites": [["Mg", "1a", 0, 0, 0], ["Rh", "1b", 0, 0, 0.5], ["Pd", "1c", 0.5, 0.5, 0], ["Pd", "1d", 0.5, 0.5, 0.5], ["Pd", "4i", 0, 0.5, 0.2532]], "relaxed_in": "r²SCAN", "starting_structure": "a calculated one from the Alexandria database"}, "values": {"sites": {"Mg": {"Vzz_1e21_V_per_m2": 0.05, "asymmetry": 0.0, "Vzz_axis": "along c", "isotope": "25Mg", "quadrupole_coupling_size_MHz": 0.242, "highest_NQR_line_MHz": 0.073}, "Rh": {"Vzz_1e21_V_per_m2": -0.4, "asymmetry": 0.0}, "Pd1": {"Vzz_1e21_V_per_m2": -3.21, "asymmetry": 0.0, "isotope": "105Pd", "quadrupole_coupling_size_MHz": 51.3, "highest_NQR_line_MHz": 15.4}, "Pd2": {"Vzz_1e21_V_per_m2": -2.2, "asymmetry": 0.0, "isotope": "105Pd", "quadrupole_coupling_size_MHz": 35.1, "highest_NQR_line_MHz": 10.5}, "Pd3": {"Vzz_1e21_V_per_m2": -2.62, "asymmetry": 0.18, "isotope": "105Pd", "quadrupole_coupling_size_MHz": 41.8, "highest_NQR_line_MHz": 12.5}}}, "ground_state": {"method": "r²SCAN", "program": "our DFT code", "energy_above_hull_meV_per_atom": 53, "magnetic_order": "ferromagnetic"}, "notes_on_the_results": {"notes": ["The gradient at Pd1, Pd2 and Pd3 is what is left of large parts that cancel. In our repeats of gradients over 0.3 × 10²¹ V/m² that passed our other checks, our DFT code's and VASP's sizes differed by over a quarter at 3 of 36 sites of Pd and 12 of 55 of Pt.", "At Rh, Pd1, Pd2 and Pd3, a coarser mesh of k-points may change the gradient by up to a quarter, or by 0.04 × 10²¹ V/m² where it is small.", "The remaining notes are on the crystal's structure and ground state.", "The ground state leaves out spin–orbit coupling, which is strong on Rh, and can change or remove the moments, and with them the order and any gap."]}, "run_times": {"this_property": ["Our DFT code, r²SCAN single point with electric field gradients, 2 runs (8 atoms, spin-polarised): 43 s (1,536 k-points) and 67 s (3,150 k-points) on 16 vCPUs (AMD EPYC)."]}}